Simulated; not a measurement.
{"formula": "NaAlSiO4", "space_group": "Pca2_1", "property": "point defect", "of": {"defect": "interstitial H"}, "method": {"name": "r²SCAN supercell at one k-point, searched from several starting structures in PBEsol, corrected for its size, and set against HSE06's band edges", "program": "VASP 6.6.1, with our DFT code for the band edges and the permittivity, and pydefect 0.10.1 for the correction", "known_error": "Hydrogen's levels were 0.07 eV from measured ones on average in eight semiconductors, though in wide gaps it came out deep where a shallow state is also seen; formation energies were 0.5 eV off for Schottky and Frenkel pairs, nearly all in halides, and a like calculation of neutral oxygen vacancies was 0.8 eV off."}, "notes": ["Charges from +1 to −1 were calculated, in a supercell of 112 atoms whose images lie 10.3 Å apart. There, at one mean-value k-point, away from Γ, VASP relaxed eleven defect structures with PBEsol, and then, with r²SCAN, the best at each charge that the defect held. A relaxation stops, often at its first step in the second functional, once it is predicted to gain under 4 meV more in the first or 8 meV in the second, and that gain is counted. One that runs out of steps may have up to 50 meV left. The size correction (after Kumagai and Oba) uses a static permittivity of 4.6 to 5.6 by axis.", "Only its likeliest places were calculated, so a lower one may have been missed. Only the nearest neighbours are listed, so longer bonds may be left out. HSE06 often makes so wide a gap too narrow, by a few tenths of an eV or, in the widest, by over 2 eV, so levels may lie further from one edge or both than is given, and one just inside the true gap may be missed. The edges' error also passes into the formation energies of charged states, and of those with a shallow or localised carrier.", "The remaining notes are on the crystal's structure and ground state.", "The gap in r²SCAN is typically 20 to 30% too narrow, by our tests."], "structure": {"cell": {"a": 10.259, "b": 5.16, "c": 13.999}, "sites": [["Na", "4a", 0.0243, 0.0487, 0], ["Na", "4a", 0.2123, 0.5582, 0.2476], ["Al", "4a", 0.0274, 0.9404, 0.7491], ["Al", "4a", 0.2203, 0.5472, -0.003], ["Si", "4a", 0.0312, 0.4412, 0.6224], ["Si", "4a", 0.2225, 0.0468, 0.3741], ["O", "4a", 0.0024, 0.856, 0.1515], ["O", "4a", -0.0075, 0.6241, 0.7124], ["O", "4a", 0.0575, 0.4882, 0.0296], ["O", "4a", 0.0708, 0.9875, 0.3482], ["O", "4a", 0.1837, 0.483, 0.5975], ["O", "4a", 0.1908, 0.9628, 0.7825], ["O", "4a", 0.2632, 0.8754, 0.4667], ["O", "4a", 0.2444, 0.3517, 0.3979]], "relaxed_in": "r²SCAN", "starting_structure": "a measured one from the Crystallography Open Database"}, "values": {"host_band_gap_eV": 6.52, "stable_charges": [1, -1], "transition_levels": [{"charges": "+1/-1", "above_valence_band_eV": 4.63, "below_conduction_band_eV": 1.89}], "formation_energy_with_fermi_level_at_valence_band_top_eV": {"+1": -1.86, "0": 3.04, "-1": 7.4}, "formation_energy_with_fermi_level_in_mid_gap_eV": 1.4, "growth_for_these_energies": {"favours_the_defect": "most", "chemical_potentials_from_elements_at_0_K_eV": {"H": -0.71}, "in_equilibrium_with": ["H₂ gas at 1000 K and 1 bar"]}, "capture_of_a_carrier": {"charge_before": -1, "captures": "hole", "zero_phonon_line_eV": 4.36, "relaxation_energy_eV": 2.47, "mean_phonon_energy_meV": null, "huang_rhys_factor": null, "classical_barrier_to_nonradiative_capture_eV": null, "emission_peak_if_radiative_eV": 1.89, "emission_width_at_300_K_eV": 0.98}}, "ground_state": {"method": "r²SCAN", "program": "our DFT code", "energy_above_hull_meV_per_atom": 0, "magnetic_order": "none"}, "notes_on_the_results": {"notes": ["Aligned by the mean electrostatic potential, HSE06's valence-band top lies 0.84 eV below r²SCAN's, and its conduction-band bottom 0.26 eV above r²SCAN's, whose gap is 5.42 eV with the supercell's settings. Unless it is said below, a deep level stays put while those edges move, so its depth changes by that edge's shift.", "The level (+1/−1) takes more than one electron at once (negative U), and there the charge 0 lies 0.27 eV higher.", "At a charge of +1, it has 1 O at 1.00 Å. At a charge of −1, it has 1 Si at 1.77 Å, 1 Al at 1.91 Å and 1 Na at 2.12 Å.", "At a charge of −1 the defect can capture a hole from the valence-band top, which frees 4.36 eV. The atoms then rearrange, by 5.0 amu^½ Å in mass-weighted distance, and give 2.47 eV to phonons, so the emission peaks at 1.89 eV. Of that relaxation, 0.39 eV is the correction for the cell's size, mostly for the ions' polarisation beyond it. The motion and its forces are only those within the cell. An atom moves by 1.5 Å or more, so that distance is too long if a like site lies nearer. By the forces that set off that motion, the phonons' mean energy is 55 meV, and so the Huang–Rhys factor is 45. That makes the band 0.87 eV wide at half its height in the cold, and 0.98 eV at 300 K. The two states' parabolas cross 0.36 eV up, which is the classical barrier to capture without light. Any error in HSE06's gap passes into these energies. This capture is at the level (0/−1), 4.36 eV above the valence-band top and 2.16 eV below the conduction-band bottom. That isn't among the levels above, since the state at a charge of 0 misses being stable by 0.27 eV where it comes nearest. In that state, with one unpaired electron and 74% of the atoms' spin on one H, it has 6 O at 2.44 to 2.92 Å and 1 Na at 2.73 Å. One pair of parabolas doesn't describe so long a move, so the phonons' energy, the Huang–Rhys factor and the barrier can't be trusted. The hole is taken from its band's edge, though by this method it first traps itself in this crystal, by 0.91 eV, which would lower the zero-phonon line by as much. In our tests in GaN, this method's emission peaks were 0.15 to 0.9 eV too low.", "H₂ is taken as no richer than at 1000 K and 1 bar, and all else is at 0 K. Steam and hydrogen's other gaseous compounds are counted only as solids at 0 K, so in a crystal that hydrogen reduces easily the true formation energy is higher. With the Fermi level less than 1.86 eV above the valence-band top its energy is below zero, so it would form until it had pushed the Fermi level back."]}, "run_times": {"this_property": ["Our DFT code, r²SCAN single point (56 atoms, 16 k-points): 35 s on 4 vCPUs (AMD EPYC).", "Our DFT code, HSE06 single point (56 atoms, 8 k-points): 2.1 min on 32 vCPUs (AMD EPYC).", "Our DFT code, r²SCAN single point with band energies (56 atoms, 32 k-points, bands at 4 k-points): 24 s on 16 vCPUs (AMD EPYC).", "Our DFT code, r²SCAN DFPT Γ-point phonons, permittivity and Born charges with their ground state (56 atoms, 16 k-points, further k-points of its own for the field's response): 3.6 min on 16 vCPUs (AMD EPYC).", "pydefect, finite-size charge corrections, 12 runs: 2 to 3 s each on 4 vCPUs, summing to 31 s.", "Its runs, timed or not, include those on the perfect crystal, and any on an element, but not those behind its hull of competing phases."]}}